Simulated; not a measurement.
{"formula": "Mg4Zn2In", "space_group": "R-3m", "property": "plasma frequency and Fermi velocity", "method": {"name": "r²SCAN", "program": "The DFT code and BoltzTraP2 26.3.1", "known_error": "In our tests on 28 metals, its plasma frequencies missed the measured ones by 13% in the median and were mostly too high, most of all in the magnets Fe and FeSn, at 1.7 and 2.6 times the measured."}, "notes": ["BoltzTraP2 interpolated the bands from 1030 irreducible k-points. The sums over the Fermi surface are at 300 K, without spin–orbit coupling. The plasma frequency is Drude's, unscreened. All electrons are taken to have one mean free path λ, which isn't calculated. Correlations that make electrons heavier are left out."], "values": {"plasma_frequency_eV": 6.63, "rms_fermi_velocity_1e5_m_per_s": 9.79, "resistivity_times_mean_free_path_1e-16_ohm_m2": 11.4, "lowest_plasma_frequency_eV": 6.62, "highest_plasma_frequency_eV": 6.65, "resistivity_times_mean_free_path_along_best_axis_1e-16_ohm_m2": 11.3, "resistivity_times_mean_free_path_along_worst_axis_1e-16_ohm_m2": 11.6}, "structure": {"cell": {"a": 4.683, "c": 22.891}, "sites": [["Mg", "6c", 0, 0, 0.1312], ["Mg", "6c", 0, 0, 0.3879], ["Zn", "6c", 0, 0, 0.2507], ["In", "3a", 0, 0, 0]], "relaxed_in": "r²SCAN", "starting_structure": "a calculated one from the Alexandria database"}, "ground_state": {"method": "r²SCAN", "program": "dft", "energy_above_hull_meV_per_atom": 117, "magnetic_order": "none"}, "notes_on_the_results": {"notes": ["The plasma frequency is 6.62 eV in the ab plane and 6.65 along c, with a root mean square of 6.63. On their own k-mesh, these sums have 0.36 states per eV and atom at the Fermi level.", "The resistivity times λ is 11.3 × 10⁻¹⁶ Ω m² in the ab plane and 11.6 along c, with a harmonic mean of 11.4."]}, "run_times": {"this_property": ["r²SCAN single point with band energies, 2 runs (7 atoms, 338 k-points): 14 s (bands at 58 k-points) and 20 s (bands at 144 k-points) on 4 vCPUs (Intel Xeon).", "r²SCAN single point with band energies, 5 runs (7 atoms, 338 k-points): from 9 s (bands at 320 k-points) to 29 s (bands at 396 k-points) on 16 vCPUs, summing to 81 s.", "BoltzTraP2, band interpolation and Boltzmann transport, 4 runs (7 atoms, 6 bands): from 12 s (144 irreducible k-points) to 19 s (396 irreducible k-points) on 4 vCPUs (AMD EPYC), summing to 63 s.", "Together these used 28 vCPU-minutes."]}}